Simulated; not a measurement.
{"material": "bilayer ZrTiTe₄", "family": "van der Waals bilayers", "design": {"layer": "ZrTiTe4"}, "joint": "bilayer ZrTiTe₄", "method": "Two layers in vacuum, at 0 K, with their atoms and lattice relaxed in r²SCAN+rVV10 (PAW, 500 eV, and 700 eV for the lattice). They are also pressed up to 1.2 Å closer and relaxed again, and the lower minimum is kept. Stiffnesses are those between the layers' centres of mass, with each plane of atoms free to move as a whole, and that for shear is the mean of two directions. The parted layers keep the joint's lattice. Where a crystal has two unlike gaps that alternate, only one is calculated. Band gaps are found on a k-mesh, where any spin–orbit shift is r²SCAN's, and any shift to HSE06 is interpolated from a mesh that may be coarser. Energies and forces have no spin–orbit coupling or dipole correction. No other stacking, magnetic order or charge-density wave is sought.", "check_against_measurements": {"summary": "Against the shear modes of few-layer graphene, hBN and 18 stacks of chalcogenides, measured by Raman scattering or pump and probe, the mean shear stiffness was 38% off in a change between two of them, and it met the check's bar only without Bi₂Te₃ (Zhao et al., 2014), which had been set aside beforehand. It was too low in every case, and by 26 to 62% in the tellurides, among them MnBi₂Te₄ (Bartram et al., 2022), the only magnet or ternary, and one crystal's softer direction was threefold off (Froehlicher et al., 2017). Against breathing modes the normal stiffness was too low in 17 of 20 crystals, and most of its error is from Bi₂Te₃ and MnBi₂Te₄, whose measurements others contradict. The gap was 0.15 Å wider on average than 26 bulk crystals' (Crystallography Open Database), or 0.08 Å without the four whose outermost atoms are pnictogens. The work of separation missed its bar, and at 0.19 J/m² off in a change did no better than predicting none.", "properties": {"shear stiffness": {"bar": "met", "least_change_taken_as_resolved": "40%"}, "normal stiffness": {"bar": "missed, with an error in a change of 76% on all 20 crystals, against a bar of 28%, and 104% for predicting no change", "least_change_taken_as_resolved": "80%"}, "gap between the layers": {"bar": "missed, with an error in a change of 0.33 Å, against a bar of 0.15, and 0.64 for predicting no change", "least_change_taken_as_resolved": "0.35 Å"}}, "failed": {"work of separation": "an error in a change of 0.19 J/m², against a bar of 0.10 and 0.19 for predicting no change"}}, "start": "The layers began as they lie in a library's structure of the crystal, which a learned potential had relaxed. Their gap began at 3.31 Å. Once relaxed, they were pressed 1.2 Å closer and relaxed again, which led to the same energy, within 0.002 J/m².", "spins": "The calculation has no spin polarisation.", "k_mesh": [14, 8], "values": {"normal_stiffness_GPa_per_nm": 57.0, "breathing_mode_per_cm": 27.9, "breathing_mode_share_of_rigid_motion": 1.0, "shear_stiffness_GPa_per_nm": 22.4, "shear_modes_per_cm": [17.5, 17.5], "gap_between_outermost_nuclei_angstrom": 3.17, "nearest_atoms": "Te–Te", "nearest_distance_angstrom": 3.91, "work_of_separation_J_per_m2": 0.341, "rigid_pull_angstrom_and_J_per_m2": [[-0.3555, 0.0533], [-0.1755, 0.0109], [0.0045, 0.0], [0.1845, 0.0086], [0.3645, 0.0284], [0.5445, 0.054], [0.7245, 0.0818], [0.9045, 0.1095], [1.0845, 0.1357]], "one_layer_as_it_lies_in_the_joint": {"method": "r²SCAN+rVV10 without spin–orbit coupling", "band_gap_eV": 0}, "bilayer": {"method": "r²SCAN+rVV10 without spin–orbit coupling", "band_gap_eV": 0}}, "structure_before_relaxing": {"lattice_angstrom": [[3.8801, 0.0, 0.0], [0.0, 6.7264, 0.0], [0.0, 0.0, 25.92]], "symbols": ["Zr", "Te", "Ti", "Te", "Te", "Te", "Zr", "Te", "Ti", "Te", "Te", "Te"], "positions_angstrom": [[1.94, 3.363, 9.512], [0.0, 4.551, 7.717], [0.0, 0.0, 9.512], [1.94, 5.679, 11.238], [0.0, 2.175, 11.307], [1.94, 1.047, 7.786], [1.94, 3.355, 16.408], [0.0, 4.544, 14.613], [0.0, 6.719, 16.408], [1.94, 5.671, 18.134], [0.0, 2.167, 18.203], [1.94, 1.039, 14.682]], "layer": [0, 0, 0, 0, 0, 0, 1, 1, 1, 1, 1, 1]}, "structure": {"lattice_angstrom": [[3.8787, 0.0, 0.0], [0.0, 6.7398, 0.0], [0.0, 0.0, 25.92]], "symbols": ["Zr", "Te", "Ti", "Te", "Te", "Te", "Zr", "Te", "Ti", "Te", "Te", "Te"], "positions_angstrom": [[1.939, 3.368, 9.603], [0.0, 4.569, 7.833], [0.0, 0.001, 9.612], [1.939, 5.684, 11.31], [0.0, 2.178, 11.373], [1.939, 1.051, 7.891], [1.939, 3.364, 16.312], [0.0, 4.554, 14.543], [0.0, 6.731, 16.304], [1.939, 5.681, 18.025], [0.0, 2.163, 18.083], [1.939, 1.048, 14.605]], "layer": [0, 0, 0, 0, 0, 0, 1, 1, 1, 1, 1, 1]}, "run_times": ["r²SCAN+rVV10 relaxation of the lattice in the DFT code, 2 runs (12 atoms): 83 to 192 s each on 16 vCPUs (AMD EPYC).", "r²SCAN+rVV10 relaxation (12 atoms): 21 s on 16 vCPUs (AMD EPYC).", "r²SCAN+rVV10 relaxation, 2 runs (6 atoms): 223 to 227 s each on 4 vCPUs (AMD EPYC).", "r²SCAN+rVV10 single points, 6 runs (12 atoms): 202 to 381 s each on 16 vCPUs (AMD EPYC).", "r²SCAN+rVV10 band edges, 2 runs (6 to 12 atoms): 19 to 28 s each on 16 vCPUs (AMD EPYC)."]}